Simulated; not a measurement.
{"formula": "BaRhIn", "space_group": "P2_1/c", "property": "optical response and colour of a metal", "method": {"name": "r²SCAN", "program": "dft", "known_error": "In our tests on 21 metals, its reflectance near 633 nm missed the measured one by 4 percentage points in the median, but by 19 to 28 in copper, TiN and AuAl₂, and in an earlier test by 38 in VN."}, "notes": ["The spectrum is that of independent particles, without local fields or spin–orbit coupling. The free electrons' damping isn't calculated, but taken as 0.1 eV. The transitions between bands are smeared by 0.1 eV, and their lifetimes, which would smooth peaks and dips, are left out.", "A reflectance is a flat surface's at normal incidence, and the colour is that of its mirror reflection in daylight. They and ε are means over polarisations. The film is free-standing and has that mean ε, and the sunlight is AM1.5G. The sphere is far smaller than the wavelength, and a value for a range is a mean over photon energy.", "The lowest plasmon is taken as the first energy at which ε₁ rises through zero with an ε₂ under 2, or under 5 if that zero is sharp. The strongest peak of energy loss can lie far higher. Over 8 eV ε₁ often grazes zero, so the plasmon can be many eV wide, and another zero could have counted. Its energy hasn't been tested against measurement."], "structure": {"cell": {"a": 7.014, "b": 6.859, "c": 9.147, "beta": 126.57}, "sites": [["Ba", "4e", 0.1921, 0.1412, 0.4082], ["Rh", "4e", 0.3626, 0.6056, 0.342], ["In", "4e", 0.3137, 0.6447, 0.6089]], "relaxed_in": "r²SCAN", "starting_structure": "a calculated one from the Alexandria database"}, "values": {"unscreened_plasma_energy_of_free_electrons_eV": 2.33, "least_unscreened_plasma_energy_over_polarisations_eV": 1.82, "polarisation_of_plasmon_and_onset": "in the direction in which the crystal conducts best", "lowest_plasmon_eV": 9.56, "interband_onset_eV": null, "reflectance_percent": {"450 nm": 48, "550 nm": 49, "633 nm": 50, "650 nm": 50}, "permittivity_at_633_nm": {"ε1": 0.94, "ε2": 14}, "interband_ε2": {"0.5 eV": 69, "0.75 eV": 31, "1 eV": 21, "1.25 eV": 16, "1.5 eV": 14, "2 eV": 14, "3 eV": 9.6, "5 eV": 3.9}, "colour_CIELAB": {"L*": 76, "a*": 1, "b*": 2, "C*": 2}, "sunlight_absorbed_by_an_opaque_piece_percent": 47, "daylight_through_a_10_nm_film_percent": 33, "width_of_hyperbolic_range_eV": 0.0, "absorption_of_a_small_sphere_in_water_um2_per_um3": {"400 to 700 nm": 23, "700 to 1350 nm": 7.2}, "mean_interband_ε2_from_800_to_2500_nm": 26}, "ground_state": {"method": "r²SCAN", "program": "dft", "energy_above_hull_meV_per_atom": 0, "magnetic_order": "none"}, "notes_on_the_results": {"notes": ["The free electrons' plasma energy is 2.33 eV (2.8 at 6° from c, 2.3 along b and 1.8 nearly perpendicular to the bc plane). The plasmon is given for light polarised in the direction in which the crystal conducts best. That polarisation's ε₁ first rises through zero at 4.59 eV, but with an ε₂ of 3.2 that is too damped to count as a plasmon. With such a loss a zero counts only if its width is under a fifth of its energy, and this one's width is 2.10 eV. The lowest zero that is sharp, or has little loss, is the plasmon at 9.56 eV.", "Up to 8 eV, the mean ε₂ of the transitions between bands has a local peak of 4.6 at 5.8 eV. For light polarised in the direction in which the crystal conducts best, the ε₂ of the transitions between bands is already over 1 at 0.3 eV, the lowest energy that is looked at, so no onset is given. A clear window, in which it stays under 1 just above the plasmon, is looked for only where the plasmon lies under 5 eV.", "At 633 nm, by axis, ε is −5.7 + 13i at 5° from c, −0.75 + 11i along b and 9.2 + 19i nearly perpendicular to the bc plane. Depending on the polarisation, the reflectance runs from 45 to 57%, a contrast of 12 points.", "The absorption of a small sphere of it in water has no strong, clear peak between 0.5 and 5 eV, but rises to 72 μm² per μm³ by 5 eV. The sphere's plasmon needs ε₁ near −3.5 and a small ε₂.", "From 0.58 eV to 2.96 eV, ε₁ is negative for one polarisation and positive for another, and that is the widest of several such stretches. But to count as hyperbolic it has to be larger in size than ε₂ in both, and no such range is 0.05 eV wide. Within that stretch it comes nearest at 1.12 eV, where ε is −18 + 24i along c and 12 + 14i perpendicular to the bc plane."]}, "run_times": {"this_property": ["r²SCAN single point with independent-particle optics (12 atoms, 168 k-points, 84-point k-mesh for the optics, 217 bands, k·p interpolation between the k-points): 55 s on 16 vCPUs (AMD EPYC)."]}}